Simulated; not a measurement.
{"material": "amorphous SiO₂/largely crystalline HfO₂ with an oxide layer of 75% Te and 25% Sr", "family": "dipole layers between amorphous silica and largely crystalline hafnia", "design": {"dopant": "Sr", "codopant": "Te", "share": 75}, "added_cations_1e14_per_cm2": {"Sr": 1.81, "Te": 5.44}, "method": "Learned potentials made this structure. NEP89 quenched the two films, and PET-MAD relaxed them, and then, with every mass set to 25 u, melted the middle of the stack at 5000 K, held it at 3200 K for 4.5 ps, cooled it to 1400 K in 9 ps and then to 100 K, and relaxed it. r²SCAN at 500 eV (PAW, Γ point, dipole correction) then relaxed it for up to 12 steps, towards 0.12 eV/Å. Atoms tagged 0 stayed where the potentials put them, and those tagged 2 moved as one body. The undoped stacks' and crystalline oxides' values were calculated beforehand in the DFT code, with the same PAW files. A threshold shift is the vacuum step of a blank, which is the same stack with a layer of HfO₂, less this stack's.", "check_against_measurements": "This method missed its check: for six elements, differences between mean shifts were 0.32 V off, where 0.25 was allowed and predicting no change gives 0.44. That supports a large change's direction, and not its size. The other quantities are unchecked. Measured with Sr alone, in other stacks: the most negative of five caps of unknown dose (Kirsch et al., Applied Physics Letters, 2008), whose shifts were 0.25 to 0.6 V in size (Sivasubramani et al., VLSI Symposium 2007). No measured shift was compared for Te.", "limits": "There is no silicon channel, gate metal or fixed charge, and the layer was put at the interface by hand. The potentials have no explicit long-range electrostatics. PET-MAD's energies favour large dipoles more than r²SCAN's do, so it probably exaggerates differences between layers. The slab's free faces can set its gap. The melt's height is fixed by an assumed volume for each oxide, which the added thickness mostly repeats.", "note": "This is one small glass. Its step scatters from glass to glass by 0.6 to 1.2 V, depending on the layer, so only the mean of many is a prediction. A state's shares are as the DFT code divides it among the atoms, and another division would give other shares.", "zero_of_the_shifts": "The blank only adds HfO₂ to HfO₂, which should shift nothing, yet its vacuum step lies 0.26 ± 0.05 V from that of the stack with no layer, for an unknown cause. So the zero of these shifts is unsure by about that much, and those from the blank were mostly more negative than the measured ones.", "threshold_shift_of_all_cells_V": {"mean": -0.873, "standard_error": 0.079, "cells": 127, "mean_from_the_stack_with_no_layer": -0.61}, "r2SCAN": {"vacuum_step_hafnia_less_silica_eV": -0.37, "slab_gap_eV": 3.02, "highest_filled_state_shares": {"Si": 0.0, "O": 0.95, "Hf": 0.05, "Te": 0.0, "Sr": 0.0}, "lowest_empty_state_shares": {"Si": 0.01, "O": 0.46, "Hf": 0.03, "Te": 0.49, "Sr": 0.01}, "threshold_shift_V": -1.772, "largest_force_left_eV_per_angstrom": 0.367, "dopants": {"Sr": {"effective_coordination_number": 5.51, "oxygen_bond_angstrom": 2.511, "share_of_its_oxygens_on_Si": 0.46, "share_of_its_oxygens_on_Hf": 0.54}, "Te": {"effective_coordination_number": 3.3, "oxygen_bond_angstrom": 1.935, "share_of_its_oxygens_on_Si": 0.4, "share_of_its_oxygens_on_Hf": 0.45}}, "Si_O_Si_bridges": 43, "oxygens_on_one_Si": 10, "O_O_bonds": 0}, "structure_from_the_learned_potentials": {"cell_angstrom": [10.5, 10.5, 30.0], "elements": "Si Si O O O Si O Si Si O O Si O O Si O O O O O O Si O O Si Si Si Si O O O Si O O O O Si O Si O O O O O Si O O O Si O O Si O Si O O Si O O O Si O Si O O O O O Si O Si O Hf O Hf O O O O O O O O O Hf Hf Hf Hf O O O O O O O Hf Hf Hf O O O O O Hf Hf O O O O Hf O Hf O O O Hf O Hf Hf O Hf O O Hf O O O O Hf Hf Hf O Hf O O O O O Hf O Hf O O O Te O O O Te O O Te O O O O Te O Te Sr O O Sr Te O O", "tags": "1101001110111000010010110100001001100010000000110111110001011111001110111111111111212121212221121122212222212222121221221212122121211121211112221111111111111111111111", "positions_angstrom": [[8.924, 6.268, 11.747], [5.708, 7.519, 9.638], [6.332, 1.3, 5.335], [4.631, 4.515, 12.616], [5.314, 8.679, 8.543], [4.929, 1.329, 6.189], [3.055, 5.62, 14.969], [7.944, 3.777, 10.685], [5.822, 9.487, 14.071], [9.841, 3.925, 7.063], [6.603, 3.03, 11.188], [1.22, 10.391, 12.201], [1.198, 3.528, 11.586], [1.359, 10.039, 5.582], [8.41, 9.022, 7.53], [3.289, 8.158, 5.762], [5.456, 6.79, 6.559], [7.74, 5.206, 11.436], [3.045, 9.826, 7.775], [9.927, 9.384, 7.101], [4.496, 6.573, 10.149], [8.284, 3.799, 7.524], [0.598, 0.952, 11.084], [2.784, 0.191, 12.307], [10.483, 0.13, 6.227], [1.786, 7.594, 13.078], [7.74, 1.018, 6.11], [6.879, 6.454, 7.253], [4.402, 2.863, 6.269], [0.426, 1.409, 7.097], [9.221, 2.812, 11.139], [3.821, 6.833, 6.542], [3.861, 0.31, 5.499], [4.527, 1.963, 12.048], [8.836, 6.444, 13.386], [8.003, 7.577, 6.925], [0.567, 2.962, 7.489], [3.082, 6.84, 8.02], [0.295, 2.514, 10.663], [7.867, 2.301, 7.096], [8.279, 9.181, 9.122], [9.19, 0.723, 5.356], [6.716, 6.516, 8.872], [3.444, 5.372, 5.915], [4.472, 10.071, 8.548], [1.948, 3.514, 6.914], [4.572, 9.116, 15.041], [4.311, 0.021, 10.132], [2.856, 9.693, 6.145], [6.467, 2.858, 13.751], [9.23, 1.196, 15.548], [3.42, 5.802, 9.21], [6.445, 8.246, 10.845], [8.194, 7.6, 14.331], [8.104, 3.951, 9.116], [0.556, 2.949, 9.107], [3.469, 4.04, 6.865], [1.183, 8.746, 12.051], [7.447, 10.14, 6.892], [0.399, 0.241, 13.58], [5.525, 3.16, 12.415], [5.302, 10.048, 12.638], [1.159, 5.15, 11.36], [3.411, 7.459, 12.945], [3.98, 4.497, 8.37], [5.157, 0.792, 7.723], [2.162, 5.483, 10.149], [8.09, 10.231, 11.515], [4.271, 0.395, 11.725], [7.414, 4.981, 6.828], [7.938, 8.935, 10.682], [10.133, 5.498, 10.983], [7.615, 6.731, 20.606], [1.407, 1.602, 16.41], [7.696, 1.282, 20.492], [7.718, 2.931, 19.154], [2.499, 0.059, 20.789], [2.704, 9.055, 17.019], [9.177, 8.899, 14.331], [2.353, 7.869, 20.986], [5.883, 2.721, 20.969], [9.282, 5.417, 20.278], [2.429, 9.567, 24.656], [9.426, 0.082, 20.733], [2.427, 2.883, 23.13], [2.5, 3.831, 19.488], [5.927, 8.132, 23.136], [9.526, 9.28, 19.107], [4.177, 6.728, 22.65], [3.923, 10.451, 18.745], [9.429, 9.563, 24.661], [7.677, 9.25, 22.843], [2.427, 1.506, 24.603], [9.387, 7.924, 20.849], [5.975, 9.687, 17.2], [4.179, 0.217, 24.228], [2.426, 9.128, 19.297], [9.653, 3.738, 19.182], [2.428, 6.757, 24.606], [0.678, 9.25, 22.84], [0.68, 6.729, 22.649], [7.039, 5.054, 17.708], [0.677, 4.0, 22.838], [5.928, 2.883, 23.131], [7.679, 0.216, 24.229], [2.425, 4.315, 24.657], [7.676, 6.73, 22.65], [6.107, 5.379, 20.364], [4.176, 1.479, 22.646], [7.678, 5.466, 24.229], [0.68, 1.478, 22.645], [9.428, 2.882, 23.13], [9.535, 2.638, 20.96], [5.929, 4.311, 24.66], [9.209, 9.372, 16.917], [4.177, 5.467, 24.231], [7.679, 1.478, 22.646], [7.619, 0.278, 16.718], [0.678, 5.466, 24.228], [9.428, 6.753, 24.603], [0.729, 1.162, 20.572], [4.178, 4.001, 22.842], [2.45, 5.351, 20.832], [9.428, 8.132, 23.134], [0.711, 7.796, 18.877], [4.181, 9.253, 22.839], [9.428, 1.502, 24.599], [6.583, 2.201, 16.634], [2.429, 8.133, 23.133], [4.302, 1.118, 20.504], [0.679, 0.217, 24.226], [5.442, 4.704, 15.565], [4.202, 6.526, 20.462], [1.22, 7.985, 14.582], [5.927, 9.561, 24.664], [0.713, 10.315, 18.957], [9.428, 4.313, 24.658], [2.466, 2.594, 21.056], [5.833, 3.781, 19.199], [4.184, 2.563, 19.033], [0.685, 6.486, 20.431], [5.929, 1.501, 24.598], [7.678, 4.001, 22.84], [5.925, 6.752, 24.605], [6.713, 6.862, 17.245], [5.917, 7.78, 21.019], [0.833, 2.567, 19.116], [9.638, 3.503, 17.112], [0.076, 2.626, 15.724], [3.798, 7.623, 18.901], [6.043, 0.213, 20.582], [0.175, 9.607, 15.315], [6.856, 0.03, 14.753], [6.737, 8.107, 13.839], [1.343, 6.075, 12.672], [8.027, 6.873, 15.815], [4.47, 6.056, 13.903], [4.089, 5.037, 18.853], [4.159, 10.267, 16.755], [2.371, 6.6, 17.08], [0.925, 5.079, 18.836], [8.095, 0.292, 18.67], [8.398, 1.175, 13.106], [6.982, 3.68, 15.533], [8.924, 7.727, 11.143], [7.813, 7.549, 18.639]]}, "structure_after_r2SCAN": {"cell_angstrom": [10.5, 10.5, 30.0], "elements": "Si Si O O O Si O Si Si O O Si O O Si O O O O O O Si O O Si Si Si Si O O O Si O O O O Si O Si O O O O O Si O O O Si O O Si O Si O O Si O O O Si O Si O O O O O Si O Si O Hf O Hf O O O O O O O O O Hf Hf Hf Hf O O O O O O O Hf Hf Hf O O O O O Hf Hf O O O O Hf O Hf O O O Hf O Hf Hf O Hf O O Hf O O O O Hf Hf Hf O Hf O O O O O Hf O Hf O O O Te O O O Te O O Te O O O O Te O Te Sr O O Sr Te O O", "tags": "1101001110111000010010110100001001100010000000110111110001011111001110111111111111212121212221121122212222212222121221221212122121211121211112221111111111111111111111", "positions_angstrom": [[9.032, 6.22, 11.698], [5.727, 7.532, 9.64], [6.332, 1.3, 5.335], [4.765, 4.554, 12.467], [5.314, 8.679, 8.543], [4.929, 1.329, 6.189], [3.388, 5.732, 14.734], [8.016, 3.738, 10.679], [6.138, 9.56, 13.965], [9.841, 3.925, 7.063], [6.701, 2.947, 11.16], [1.337, 10.412, 12.164], [1.289, 3.506, 11.589], [1.359, 10.039, 5.582], [8.41, 9.022, 7.53], [3.289, 8.158, 5.762], [5.456, 6.79, 6.559], [7.84, 5.136, 11.489], [3.045, 9.826, 7.775], [9.927, 9.384, 7.101], [4.52, 6.577, 10.138], [8.284, 3.799, 7.524], [0.719, 0.951, 11.026], [2.908, 0.169, 12.311], [10.483, 0.13, 6.227], [1.954, 7.609, 12.976], [7.74, 1.018, 6.11], [6.879, 6.454, 7.253], [4.402, 2.863, 6.269], [0.426, 1.409, 7.097], [9.311, 2.798, 11.111], [3.821, 6.833, 6.542], [3.861, 0.31, 5.499], [4.602, 1.99, 12.06], [9.067, 6.473, 13.31], [8.003, 7.577, 6.925], [0.567, 2.962, 7.489], [3.082, 6.84, 8.02], [0.385, 2.509, 10.653], [7.867, 2.301, 7.096], [8.279, 9.181, 9.122], [9.19, 0.723, 5.356], [6.716, 6.516, 8.872], [3.444, 5.372, 5.915], [4.472, 10.071, 8.548], [1.948, 3.514, 6.914], [4.957, 9.126, 14.989], [4.354, 0.049, 10.12], [2.856, 9.693, 6.145], [6.581, 2.969, 13.721], [9.17, 1.849, 15.303], [3.452, 5.807, 9.201], [6.482, 8.235, 10.848], [8.539, 7.733, 14.197], [8.104, 3.951, 9.116], [0.556, 2.949, 9.107], [3.469, 4.04, 6.865], [1.249, 8.778, 12.018], [7.447, 10.14, 6.892], [0.56, 0.377, 13.535], [5.628, 3.179, 12.388], [5.486, 10.115, 12.579], [1.246, 5.126, 11.35], [3.552, 7.519, 12.677], [3.98, 4.497, 8.37], [5.157, 0.792, 7.723], [2.199, 5.45, 10.111], [8.253, 10.122, 11.556], [4.381, 0.419, 11.719], [7.414, 4.981, 6.828], [7.996, 8.88, 10.677], [10.223, 5.435, 10.94], [8.08, 6.977, 20.344], [1.326, 1.506, 16.092], [8.128, 1.566, 20.236], [8.213, 3.177, 18.865], [2.938, 0.324, 20.54], [3.04, 9.316, 16.815], [9.578, 8.96, 14.168], [2.8, 8.133, 20.71], [6.354, 3.005, 20.672], [9.756, 5.687, 20.021], [2.9, 9.836, 24.377], [9.864, 0.366, 20.488], [2.898, 3.152, 22.851], [2.971, 4.123, 19.22], [6.397, 8.401, 22.857], [9.95, 9.569, 18.904], [4.648, 6.998, 22.371], [4.268, 10.765, 18.452], [9.899, 9.832, 24.382], [8.148, 9.52, 22.564], [2.897, 1.776, 24.324], [9.841, 8.202, 20.583], [6.3, 10.042, 17.056], [4.65, 0.487, 23.949], [2.836, 9.389, 19.047], [10.126, 4.026, 18.916], [2.898, 7.027, 24.327], [1.148, 9.52, 22.561], [1.151, 6.999, 22.37], [7.444, 5.273, 17.405], [1.148, 4.27, 22.559], [6.398, 3.153, 22.852], [8.149, 0.486, 23.95], [2.896, 4.585, 24.378], [8.147, 7.0, 22.371], [6.598, 5.652, 19.99], [4.647, 1.749, 22.368], [8.149, 5.736, 23.95], [1.151, 1.748, 22.366], [9.898, 3.152, 22.851], [10.017, 2.918, 20.68], [6.4, 4.581, 24.38], [9.572, 9.784, 16.613], [4.648, 5.736, 23.952], [8.15, 1.748, 22.367], [7.885, 0.664, 16.55], [1.149, 5.736, 23.949], [9.899, 7.023, 24.324], [1.187, 1.454, 20.297], [4.649, 4.27, 22.563], [2.936, 5.624, 20.563], [9.898, 8.402, 22.855], [1.128, 8.078, 18.613], [4.652, 9.522, 22.56], [9.898, 1.772, 24.32], [6.758, 2.597, 16.561], [2.9, 8.403, 22.854], [4.726, 1.398, 20.236], [1.149, 0.487, 23.947], [5.883, 5.15, 15.292], [4.691, 6.795, 20.17], [1.549, 7.967, 14.518], [6.398, 9.83, 24.386], [1.128, 10.591, 18.719], [9.899, 4.583, 24.378], [2.931, 2.862, 20.773], [6.294, 4.004, 18.864], [4.627, 2.825, 18.749], [1.151, 6.76, 20.166], [6.4, 1.77, 24.319], [8.149, 4.27, 22.561], [6.396, 7.022, 24.326], [7.076, 7.097, 17.059], [6.384, 8.03, 20.74], [1.305, 2.85, 18.819], [10.134, 3.9, 16.834], [0.31, 2.871, 15.428], [4.252, 7.906, 18.632], [6.465, 0.502, 20.31], [0.546, 9.687, 15.23], [7.134, 0.158, 14.622], [7.081, 8.225, 13.694], [1.455, 6.087, 12.618], [8.419, 7.113, 15.712], [4.732, 6.19, 13.61], [4.562, 5.307, 18.559], [4.492, 10.506, 16.514], [2.78, 6.86, 16.797], [1.396, 5.373, 18.583], [8.483, 0.515, 18.444], [8.554, 1.249, 12.98], [7.288, 3.946, 15.341], [8.965, 7.622, 10.992], [8.247, 7.783, 18.377]]}, "run_times": ["melt and quench of 2 cells with the learned potential PET-MAD, 64 runs (166 atoms): 2,461 to 4,590 s each on 4 vCPUs (AMD EPYC, Intel Xeon).", "r²SCAN relaxation, 128 runs (166 atoms): 135 to 1,340 s each on 16 vCPUs (AMD EPYC, Intel Xeon).", "HSE06 single point, 3 runs (166 atoms): 553 to 999 s each on 16 vCPUs (AMD EPYC, Intel Xeon)."]}